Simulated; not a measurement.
{"film": "NiSi2", "face": "NiSi₂(111)", "precursor": "Ni(acac)2", "co_reactants": ["Si2H6"], "abbreviations": {"Hacac": "acetylacetone (enol), C5H8O2", "acac": "acetylacetonate, C5H7O2"}, "about": "A calculated cycle of thermal atomic layer deposition (ALD), in growth on one face of the film itself, so it says nothing of nucleation on another material. Its values are calculated, and use a measurement only where they say so. The precursor and the process may never have been tried, and volatility wasn't calculated. * marks an adsorbed species, (g) a gas and (s) a solid. Formulas show which atoms are joined, and no multiple bonds.", "caveat": "In rev-vdW-DF2's tests of this slab with Cl, CO and an adatom, a finer k-mesh than the energies' moved an energy of adsorption by up to 0.02 eV (2.5%), a wider cell (where the site was the same) by 0.009 eV (1.1%), and more held layers by 0.01 eV (1.2%), where the percentages are of those energies' mean size.", "series": ["Thermal ALD on NiSi₂(111) with Si2H6, in which the metal's precursor changes", "Thermal ALD on NiSi₂(111) from Ni(acac)2, in which the co-reactant changes", "Thermal ALD from Ni(acac)2 and Si2H6, in which the film or its face changes"], "conditions": "Ni(acac)2 at 10 Pa for 2 s, then Si2H6 at 100 Pa for 10 s, each followed by 5 s in vacuum.", "method": {"slab": "The slab was cut from the crystal at rev-vdW-DF2's lattice (a = 5.437 Å), and is 10.9 Å thick, with its lowest 50% of atoms held and Si outermost. In rev-vdW-DF2 it had the lowest surface energy of 18 endings of 9 low-index faces that aren't polar, each in its smallest cell, at chemical potentials midway between those of the film's equilibria with its two neighbouring solids.", "dft": "Plane-wave PAW DFT in our DFT code. Each adsorbed fragment and each step was calculated alone on a slab about 11 to 14 Å wide. Learned potentials proposed poses and paths, and rev-vdW-DF2 gave the structures and the adsorbates' harmonic vibrations. r²SCAN+rVV10, optB88-vdW and RPBE are single points on those. optB88-vdW is close kin to rev-vdW-DF2, so their agreement shows little. RPBE has no dispersion, and can leave a molecule unbound on those structures, which acts as a false barrier to its landing, so its kinetics means little for bulky precursors.", "network": "The steps were listed by rule: the loss of each ligand, the scissions of small fragments, chosen transfers of H and of ligands, and the ways to volatile products. A step outside that list may be faster. A metal complex or silane that any of our cycles doses is taken only in the pose in which it lands, even where a step makes it on the face. Some have a form that is lower by 0.2 to about 2 eV, so such a step can be far too slow. A larger ligand breaks down only by the one or two routes that a rough search with the learned potential PET-MAD found easiest, and takes H in one order. That choice matters: for one Ru precursor, adding other cycles' carbon fragments cut the growth 7 to 600 times, and the precursor's own deposition thousands of times.", "rates": "Harmonic transition-state theory, on the adsorbates' own modes less a saddle's lowest, with those under 50 cm⁻¹ raised to that, and ideal gases with their full entropy. There's no tunnelling, and equivalent paths count once. Diffusion and a molecule's landing in its adsorbed state are assumed to have no barrier. An atom joins or leaves a solid, with no barrier, as a bare adatom. On a flat face a lone one usually lies well above the solid, so the last ligand may leave more easily at a real step or island. A metal atom can also do so with one of the face's O, as at a kink, and in a further run with one halogen. Either can give etching, which may or may not be real. Where DFT's layers of a compound film's own elements, or of Al or Zn, gather into islands, atoms also pass straight between those and the solids, which can speed etching as well as growth, though a step's values are a lone adatom's. Other atoms first have to leave theirs.", "simulation": "Our own mean-field rate equations, with 15 sites a nm² and nothing fitted to measurements, ran from the clean face for up to 100 cycles. Residues can go on building up for thousands, so even a growth that isn't marked as still changing may later fall, or stop. By-products never return, one with a metal, Si or B but no C or H leaves no faster than its vapour pressure in that functional allows (where it isn't also a reactant, and the calculated solids and 100 Pa of O2 can make it up; RPBE's is often many powers of ten above the others', and can give false etching), and the face keeps its structure. In a cycle, residues stay on top and block the face, and a solid that their chemical potentials favour is only noted. The precursor was also run by itself, on the steps that all its cycles on this face share, and once more with its metal's carbides, nitrides, oxides and phosphides free to grow and one atomic layer of the film within reach. Any carbon of its own can also become graphite, with no barrier, in a third such run, and in no other. In those three its own O, and its N except on a nitride, are crowded as its other fragments are. No other solid has a surface of its own, so the model can miss the growth of an oxide that ends a real window. The cycles ended sooner only where they repeated exactly, or were very slow to integrate. Any others are marked as still changing if their deposit varied by over 5% plus 0.005 atoms a nm² in the last 30, unless they swing. A swing's mean can depend on the time steps. The metal and each calculated compound of the film's two elements can grow, with no barrier to nucleation or to mixing, though a bare metal atom reaches a compound only through its pure solid, and one atomic layer of the earlier film can react in each cycle, or in the whole of a reactant's run by itself. Many windows rest on that depth. Si or B that nothing takes up stays adsorbed, so its dose limits itself by assumption. Bare foreign adatoms that are under 1e-20 a site name no solid, unless the face also holds islands of them, or bare carbon chains.", "crowding": "A fragment's binding weakens as in DFT's layers of it, or of one with the same two or more atoms other than H, and steeply beyond the densest, which a small cell can make too sharp for a large ligand. Any other, and NH3, is raised by the layer's spreading pressure times its van der Waals footprint, and if it's volatile by at most its binding. Any attraction in DFT's layers is left out, unless single atoms gather into islands. A gas with a calculated vapour pressure counts as volatile above 1e-4 Pa, a sharp switch that can itself start or stop the growth. Only this cycle's own layers lend their curves, so another cycle on this face may crowd the same fragment differently. A molecule that may lie on top of the layer takes almost no room, so one that evaporates slowly can pile up past a layer. A metal complex's saddle is raised as its reactants are, and any other by the mean of its two sides. There are no hydrogen bonds between unlike species, so NH3 and H2O are hindered too much. In 5678 of our rev-vdW-DF2 calculations of a fragment or a saddle in a layer of another, made after this rule was chosen, the mean rise was 0.52 eV, and 0.80 eV by this rule, whose mean error was 0.50 eV (77% of the rises' mean size). 40% of those layers were of O, CO, Cl or F, and 75% on pure metals. A full layer can jam, since a step's products need their whole size in it, which can give a false lack of growth. Growth can be very sensitive to those sizes: making one residue 7% smaller cut one cycle's a hundredfold, and giving fragments that differ only in H their own sizes, in place of one, moved some onsets by over 200 K, in several functionals alike. The model also assumes that H crowds only H, that bare metal atoms crowd only each other, that a co-reactant's own O, N, halogen, Si, B, Al or Zn species crowd only each other (but for O beside a halide or oxide precursor), and that all the rest crowd each other. In DFT's layers those groups do crowd each other. The assumption stands in for a real layer's defects and for reactions on top of it, so the groups' amounts can add up to more than a real face holds. One further run has a single group. Where a layer was calculated in two cells, and its lone fragment binds more strongly in the wider one than in the narrower, that gain is left out, as is any smaller repulsion."}, "checks_against_measurements": ["This model missed our pass mark against published processes (70% of each outcome right, and temperatures within 50 K, better than guessing their median and 75% in order). So did an earlier version, whose cases guided its changes. It ran at its own doses, on flat faces, and is fitted to no case, but wasn't built blind to any. Growth counted, self-limited or not, at any temperature that the paper tried, unless one foreign solid stayed favoured. The figures are rev-vdW-DF2's. Its new cases are too few for a pass. Of 6 processes that grew the metal, it grew it in 3, but all of those are just old cases with one more dose. In 6 that grew an oxide or a nitride, it grew no metal, but nothing else either. For 7 precursors, its temperatures of decomposition were a mean 219 K from the published ones (42% of the absolute temperature; +162 K with its sign), or 120 K (23%; +40 K) if their carbon can become graphite, against 85 K for guessing their median. Many of the published ones are only upper bounds, and one is disputed. On the old cases, which are no test of the changes, it grew the metal in 19 of the 24 that did (RPBE in 4, and rev-vdW-DF2 in 2 if every adsorbate crowds every other), and wrongly in 3 of the 11 that didn't. It was off by 78 K (16%; +58 K) in 18 lowest reported temperatures of growth, against 47 K for guessing, and by 267 K (50%; +255 K) in 8 of decomposition, or 126 K (24%; +37 K) with graphite, against 86 K. Temperatures outside 50 to 650 °C count as those ends, and without graphite 9 of the 15 precursors didn't decompose below 650 °C. Most of the processes that grew the metal burn the ligands of Ru, Rh or Ir, and none confirms the model's growth from a chloride, or of a silicide or an aluminide.", "Against the tabulated enthalpies of 26 whole reactions of 12 precursors (halides, carbonyls and RuO₄), for each molecule of precursor, the mean absolute error was 1.57 eV (47% of the mean size) in rev-vdW-DF2, 1.59 (47%) in r²SCAN+rVV10, 1.94 (57%) in optB88-vdW and 1.76 (52%) in RPBE. Every one was too far uphill in every method, so the methods' spread doesn't show this error. VASP repeated three of them in all but RPBE, and was a further 0.05 to 0.36 eV uphill (2% to 13% of the error). In rev-vdW-DF2, 93 differences between them of over 0.3 eV (5.1 on average) were 15% off, and 95% had the right sign. So rev-vdW-DF2 missed our pass mark (0.5 eV and 15%). For 3 that burn two precursors' ligands, the mean absolute error was 5.53 eV (8.9% of the mean size) in rev-vdW-DF2, 4.46 (7.1%) in r²SCAN+rVV10, 5.67 (9.1%) in optB88-vdW and 4.88 (7.8%) in RPBE. So rev-vdW-DF2 missed our pass mark (the same).", "Against 15 barriers of small molecules on Ru, Rh, Ir and NiAl, derived from measurements (three are those of functionals that match molecular beams, one of them RPBE), the mean absolute error was 0.41 eV (46% of the mean size) in rev-vdW-DF2, 0.50 (55%) in r²SCAN+rVV10, 0.35 (39%) in optB88-vdW and 0.16 (18%) in RPBE. On average rev-vdW-DF2 put the 7 from the gas 0.56 eV (77%) too low, the 5 splittings on the surface 0.29 eV (31%) too low and the 3 recombinations 0.28 eV (22%) too high. In rev-vdW-DF2, 29 differences between them of over 0.2 eV (0.87 on average) were 58% off, and 86% had the right sign. So rev-vdW-DF2 missed our pass mark (0.2 eV and 25%, with differences under 50% off and 85% right in sign). RPBE met it. Trends between faces are barely tested. No measured case had a halogen, a precursor or a large ligand, or was on Mo or a silicide.", "Against 9 binding energies of H, O and small molecules on Ru, Rh and Ir, derived from measurements, the mean absolute error was 0.33 eV (29% of the mean size) in rev-vdW-DF2, 0.49 (43%) in r²SCAN+rVV10, 0.33 (29%) in optB88-vdW and 0.29 (25%) in RPBE. In rev-vdW-DF2, all of them were too strong. RPBE's error is mostly that of NH₃ and two alkanes, which it binds too weakly or not at all. In rev-vdW-DF2, 7 differences between them of over 0.2 eV (0.61 on average) were 25% off, and 100% had the right sign. So rev-vdW-DF2 missed our pass mark (0.2 eV and 25%, with differences under 50% off and 85% right in sign). Trends between faces are barely tested. No measured case had a halogen, a precursor or a large ligand, or was on Mo or a compound."], "this_network": {"fragments": 64, "steps": {"with a saddle": 87, "with no saddle on their lowest proposed path": 2, "with an estimated top": 2, "dropped, since a fragment of theirs falls apart by itself": 1}, "layers": 15}, "how_steps_are_given": "Each functional's list is the reaction energy and the barrier (electronic, in eV), and log10 of the rate constant per second at 200, 300 and 400 °C. All are for the bare face, and count from reactants that lie apart, so crowding changes them. A rate is the constant times each reactant's coverage, and a landing's is for one site at its dose's pressure. The bonds and the prefactor are rev-vdW-DF2's, and the prefactor goes with the electronic barrier at 300 °C. The lists of fastest steps rank only scissions, chosen transfers and desorption, and not additions or most other reverse steps, which may be faster.", "cycle": {"simulation": "rev-vdW-DF2's at 400 °C", "outcome": "no growth of NiSi2, with solid SiO2 favoured", "route": "A closed route for one unit of film, which doesn't run at any useful rate. It's pieced together from the commonest steps in any of that simulation's cycles, with a preference for taking up a co-reactant and for ordinary by-products.", "net": {"reaction": "Ni(acac)2(g) + Si2H6(g) → NiSi2(s) + 2 CH3C(O)CHCCH2(g) + 2 H2(g) + 2 H2O(g)", "electronic energy, and free energy at 200, 300 and 400 °C with each gas at 1 bar, in eV": {"rev-vdW-DF2": [1.85, -1.23, -1.83, -2.44], "r²SCAN+rVV10": [2.26, -0.82, -1.43, -2.03], "optB88-vdW": [2.26, -0.82, -1.42, -2.02], "RPBE": [1.59, -1.5, -2.1, -2.7]}, "agreement": "The functionals agree on the sign at 300 °C, where they differ by up to 0.68 eV, or 40% of its mean size.", "by_other_methods": {"about": "Enthalpy at 298 K, partly from measurement. The gases and the solid's free atoms are in each method, in Gaussians, with rev-vdW-DF2's vibrations. The atoms condense by their elements' measured enthalpies of sublimation (CRC Handbook, 2000), and a compound forms from its elements in rev-vdW-DF2. It has no spin–orbit coupling, whose lowering of a heavy atom would put deposition further downhill. No rate or simulation uses it. Against the tabulated enthalpies of 12 reductions of gaseous halides and oxides by H₂, the mean absolute error was 0.46 eV (20% of the mean size) in ωB97M-V, 0.55 (23%) in ωB97M(2) and 0.35 (15%) in CCSD(T). So ωB97M-V missed our pass mark (0.5 eV and 15%). On the 26 reactions by which the slabs' methods were checked, the mean absolute error was 0.72 eV (21% of the mean size) in ωB97M-V, 0.85 (25%) in ωB97M(2) and 0.32 (9.4%) in CCSD(T). On the 3 that burn ligands, the mean absolute error was 1.68 eV (2.7% of the mean size) in ωB97M-V, 1.68 (2.7%) in ωB97M(2) and 0.32 (2.1%) in CCSD(T) (on the 1 that gave a value). No scored case had Rh or Ir. The double hybrid ωB97M(2) can break down on Ni and Co complexes: it gives 4.0 eV for Ni(CO)4 → Ni + 4 CO, over twice CCSD(T)'s 1.9. No scored case had Co.", "enthalpy_at_25_°C_eV": {"CCSD(T)": 1.45, "ωB97M-V": 1.37, "ωB97M(2)": 2.06}}}, "doses": [{"dose": "Ni(acac)2", "sum": "Ni(acac)2(g) + 2 Si* → NiSi2(s) + 2 CH3C(O)CHCCH2(g) + H2(g) + 2 O*", "steps": [{"step": "Ni(acac)2(g) → Ni(acac)2*", "rev-vdW-DF2": [-1.79, 0.0, 3.7, 3.7, 3.6], "r²SCAN+rVV10": [-2.41, 0.0, 3.7, 3.7, 3.6], "optB88-vdW": [-1.97, 0.0, 3.7, 3.7, 3.6], "RPBE": [0.11, 0.11, -3.3, -2.9, -2.7]}, {"step": "Ni(acac)2* → Ni(acac)* + acac*", "note": "Its lowest proposed path only rose, with no saddle, so the barrier is a lower bound for that path.", "rev-vdW-DF2": [-1.74, 0.15, 9.5, 9.7, 9.9], "r²SCAN+rVV10": [-1.32, 0.25, 8.4, 8.8, 9.1], "optB88-vdW": [-1.65, 0.14, 9.6, 9.8, 9.9], "RPBE": [-1.58, 0.58, 4.9, 5.9, 6.6], "log10_prefactor": 11.0}, {"step": "Ni(acac)* → Ni* + acac*", "rev-vdW-DF2": [0.15, 0.26, 10.5, 11.0, 11.3], "r²SCAN+rVV10": [0.12, 0.28, 10.3, 10.8, 11.2], "optB88-vdW": [0.16, 0.24, 10.7, 11.1, 11.5], "RPBE": [-0.02, 0.14, 11.7, 12.0, 12.2], "bonds_at_the_saddle": "Ni–C 2.97 Å", "log10_prefactor": 13.3}, {"step": "acac* → CH3C(O)CHC(CH2)O* + H*", "times": "2", "rev-vdW-DF2": [0.02, 0.56, 7.3, 8.1, 8.7], "r²SCAN+rVV10": [-0.05, 0.58, 7.1, 8.0, 8.5], "optB88-vdW": [-0.05, 0.56, 7.4, 8.2, 8.7], "RPBE": [0.1, 0.72, 5.6, 6.7, 7.5], "bonds_at_the_saddle": "C–H 1.57 Å", "log10_prefactor": 13.1}, {"step": "CH3C(O)CHC(CH2)O* → CH3C(O)CHCCH2* + O*", "times": "2", "rev-vdW-DF2": [0.05, 0.63, 6.1, 7.2, 8.0], "r²SCAN+rVV10": [0.01, 0.73, 5.1, 6.4, 7.3], "optB88-vdW": [0.07, 0.57, 6.7, 7.7, 8.4], "RPBE": [0.12, 0.61, 6.4, 7.4, 8.2], "bonds_at_the_saddle": "C–O 2.19 Å", "log10_prefactor": 12.8}, {"step": "CH3C(O)CHCCH2* → CH3C(O)CHCCH2(g)", "times": "2", "rev-vdW-DF2": [2.82, 2.82, -9.1, -4.0, -0.4], "r²SCAN+rVV10": [3.18, 3.18, -13.0, -7.2, -3.2], "optB88-vdW": [2.82, 2.82, -9.1, -4.0, -0.5], "RPBE": [1.54, 1.54, 4.6, 7.3, 9.2], "log10_prefactor": 20.8}, {"step": "2 H* → H2*", "rev-vdW-DF2": [0.52, 1.32, 0.0, 2.3, 3.9], "r²SCAN+rVV10": [0.79, 1.58, -2.8, 0.0, 1.9], "optB88-vdW": [0.54, 1.36, -0.5, 1.9, 3.5], "RPBE": [0.45, 1.36, -0.5, 1.9, 3.5], "bonds_at_the_saddle": "H–H 1.08 Å", "log10_prefactor": 13.9}, {"step": "H2* → H2(g)", "rev-vdW-DF2": [0.05, 0.05, 11.3, 11.2, 11.1], "r²SCAN+rVV10": [0.04, 0.04, 11.4, 11.3, 11.2], "optB88-vdW": [0.06, 0.06, 11.1, 11.1, 11.0], "RPBE": [-0.02, 0.0, 12.0, 11.8, 11.6], "log10_prefactor": 11.6}, {"step": "Ni* → Ni(s)", "reaction_energy_eV": {"rev-vdW-DF2": 0.28, "r²SCAN+rVV10": 0.28, "optB88-vdW": 0.23, "RPBE": 0.4}}, {"step": "Ni(s) + Si* → NiSi(s)", "reaction_energy_eV": {"rev-vdW-DF2": -1.08, "r²SCAN+rVV10": -1.17, "optB88-vdW": -0.95, "RPBE": -0.95}}, {"step": "NiSi(s) + Si* → NiSi2(s)", "reaction_energy_eV": {"rev-vdW-DF2": -0.1, "r²SCAN+rVV10": -0.3, "optB88-vdW": 0.01, "RPBE": -0.04}}]}, {"dose": "Si2H6", "sum": "Si2H6(g) + 2 O* → H2(g) + 2 H2O(g) + 2 Si*", "steps": [{"step": "Si2H6(g) → Si2H6*", "rev-vdW-DF2": [-0.36, 0.0, 5.0, 5.0, 4.9], "r²SCAN+rVV10": [-0.35, 0.0, 5.0, 5.0, 4.9], "optB88-vdW": [-0.44, 0.0, 5.0, 5.0, 4.9], "RPBE": [0.2, 0.2, 0.2, 0.8, 1.3]}, {"step": "Si2H6* → SiH3SiH2* + H*", "rev-vdW-DF2": [-0.76, 0.55, 7.0, 7.9, 8.5], "r²SCAN+rVV10": [-0.98, 0.57, 6.8, 7.7, 8.4], "optB88-vdW": [-0.74, 0.6, 6.5, 7.5, 8.1], "RPBE": [-0.68, 0.67, 5.7, 6.8, 7.6], "bonds_at_the_saddle": "Si–H 1.73 Å", "log10_prefactor": 12.7}, {"step": "SiH3SiH2* → SiH2* + SiH3*", "rev-vdW-DF2": [-0.25, 0.66, 5.1, 6.3, 7.1], "r²SCAN+rVV10": [-0.34, 0.72, 4.4, 5.7, 6.6], "optB88-vdW": [-0.17, 0.77, 3.9, 5.3, 6.3], "RPBE": [-0.1, 0.81, 3.5, 4.9, 6.0], "bonds_at_the_saddle": "Si–Si 2.53 Å", "log10_prefactor": 12.1}, {"step": "SiH3* → SiH2* + H*", "rev-vdW-DF2": [0.04, 0.74, 4.7, 6.0, 6.9], "r²SCAN+rVV10": [-0.04, 0.82, 3.8, 5.2, 6.3], "optB88-vdW": [0.12, 0.84, 3.6, 5.1, 6.1], "RPBE": [0.11, 0.83, 3.7, 5.1, 6.2], "bonds_at_the_saddle": "Si–H 1.59 Å", "log10_prefactor": 12.5}, {"step": "SiH2* → SiH* + H*", "times": "2", "rev-vdW-DF2": [-0.1, 0.39, 9.5, 10.1, 10.5], "r²SCAN+rVV10": [-0.14, 0.42, 9.1, 9.8, 10.3], "optB88-vdW": [-0.12, 0.42, 9.2, 9.9, 10.3], "RPBE": [-0.13, 0.37, 9.7, 10.3, 10.7], "bonds_at_the_saddle": "Si–H 1.98 Å", "log10_prefactor": 13.5}, {"step": "SiH* → Si* + H*", "times": "2", "note": "Its lowest proposed path only rose, with no saddle, so the barrier is a lower bound for that path.", "rev-vdW-DF2": [-0.28, 0.14, 11.8, 12.0, 12.2], "r²SCAN+rVV10": [-0.3, 0.19, 11.3, 11.6, 11.8], "optB88-vdW": [-0.32, 0.14, 11.8, 12.0, 12.2], "RPBE": [-0.33, 0.14, 11.8, 12.0, 12.1], "log10_prefactor": 13.2}, {"step": "2 H* → H2*", "values": "as above"}, {"step": "H2* → H2(g)", "values": "as above"}, {"step": "H* + O* → OH*", "times": "2", "rev-vdW-DF2": [-0.78, 0.72, 5.7, 6.9, 7.8], "r²SCAN+rVV10": [-0.86, 0.81, 4.8, 6.1, 7.1], "optB88-vdW": [-0.68, 0.81, 4.7, 6.1, 7.1], "RPBE": [-0.75, 0.88, 4.0, 5.5, 6.6], "bonds_at_the_saddle": "O–H 1.48 Å", "log10_prefactor": 13.3}, {"step": "OH* + H* → H2O*", "times": "2", "rev-vdW-DF2": [1.16, 1.65, -4.2, -1.2, 0.8], "r²SCAN+rVV10": [1.35, 1.85, -6.3, -3.0, -0.6], "optB88-vdW": [1.26, 1.77, -5.5, -2.4, -0.1], "RPBE": [1.13, 1.73, -5.1, -2.0, 0.2], "bonds_at_the_saddle": "O–H 1.32 Å", "log10_prefactor": 13.2}, {"step": "H2O* → H2O(g)", "times": "2", "rev-vdW-DF2": [0.26, 0.26, 12.7, 13.0, 13.1], "r²SCAN+rVV10": [0.35, 0.35, 11.8, 12.2, 12.5], "optB88-vdW": [0.25, 0.25, 12.9, 13.1, 13.1], "RPBE": [-0.05, 0.0, 13.0, 13.1, 13.1], "log10_prefactor": 15.3}]}]}, "competing_reactions": {"fastest_steps_of_each_reactant_and_ligand": {"Ni(acac)2*": [{"step": "Ni(acac)2* → Ni(acac)* + acac*", "values": "as above"}, {"step": "Ni(acac)2* → Ni(acac)2(g)", "rev-vdW-DF2": [1.79, 1.79, -0.3, 2.9, 5.2], "r²SCAN+rVV10": [2.41, 2.41, -6.9, -2.5, 0.6], "optB88-vdW": [1.97, 1.97, -2.2, 1.4, 3.9], "RPBE": [-0.11, 0.0, 13.0, 13.1, 13.1], "log10_prefactor": 18.7}, {"step": "Ni(acac)2* + H* → Ni(acac)* + Hacac*", "note": "Its top isn't a converged saddle, but is held where a learned potential's was.", "rev-vdW-DF2": [-1.5, 1.3, 2.9, 4.0], "r²SCAN+rVV10": [-0.99, 1.13, -1.0, 1.0, 2.4], "optB88-vdW": [-1.36, 0.95, 0.9, 2.5, 3.7], "RPBE": [-1.17, 1.44, -4.3, -1.7, 0.1], "log10_prefactor": 10.9}], "Si2H6*": [{"step": "Si2H6* → Si2H6(g)", "rev-vdW-DF2": [0.36, 0.36, 11.8, 12.3, 12.6], "r²SCAN+rVV10": [0.35, 0.35, 11.9, 12.4, 12.7], "optB88-vdW": [0.44, 0.44, 11.0, 11.6, 12.0], "RPBE": [-0.2, 0.0, 13.0, 13.1, 13.1], "log10_prefactor": 15.5}, {"step": "Si2H6* → SiH3SiH2* + H*", "values": "as above"}, {"step": "Si2H6* → 2 SiH3*", "rev-vdW-DF2": [-1.05, 0.83, 3.4, 4.8, 5.9], "r²SCAN+rVV10": [-1.28, 0.86, 3.0, 4.6, 5.6], "optB88-vdW": [-1.03, 2.3, 4.0, 5.2], "RPBE": [-0.9, 1.07, 0.8, 2.7, 4.1], "bonds_at_the_saddle": "Si–Si 2.61 Å", "log10_prefactor": 12.1}], "acac*": [{"step": "acac* → CH3C(O)CHC(CH2)O* + H*", "values": "as above"}]}, "the_precursor_alone": {"about": "One dose and purge of the precursor on the clean face at 400 °C, in rev-vdW-DF2's simulation.", "gases_given_off_less_taken_up_per_nm2": {"CH3C(O)CHCCH2(g)": 7.5, "Ni(acac)2(g)": -4.6, "H2(g)": 3.2, "CH3CCH(g)": 1.7, "C2H4(g)": 1.4, "C2H2(g)": 0.27, "H2O(g)": 0.0088}, "left_on_each_nm2": {"O*": 11, "Si*": 0.35}, "one_of_its_routes": "NiSi2(s) + Ni(acac)2(g) → 2 NiSi(s) + 2 CH3C(O)CHCCH2(g) + H2(g) + 2 O*", "steps": [{"step": "Ni(acac)2(g) → Ni(acac)2*", "values": "as above"}, {"step": "Ni(acac)2* → Ni(acac)* + acac*", "values": "as above"}, {"step": "Ni(acac)* → Ni* + acac*", "values": "as above"}, {"step": "acac* → CH3C(O)CHC(CH2)O* + H*", "times": "2", "values": "as above"}, {"step": "CH3C(O)CHC(CH2)O* → CH3C(O)CHCCH2* + O*", "times": "2", "values": "as above"}, {"step": "CH3C(O)CHCCH2* → CH3C(O)CHCCH2(g)", "times": "2", "values": "as above"}, {"step": "2 H* → H2*", "values": "as above"}, {"step": "H2* → H2(g)", "values": "as above"}, {"step": "Ni* → Ni(s)", "values": "as above"}, {"step": "NiSi2(s) → NiSi(s) + Si*", "times": "2", "reaction_energy_eV": {"rev-vdW-DF2": 0.1, "r²SCAN+rVV10": 0.3, "optB88-vdW": -0.01, "RPBE": 0.04}}, {"step": "1/2 Ni(s) + Si* → 1/2 NiSi2(s)", "times": "2", "reaction_energy_eV": {"rev-vdW-DF2": -0.59, "r²SCAN+rVV10": -0.73, "optB88-vdW": -0.47, "RPBE": -0.49}}]}, "by_thermodynamics": {"about": "Each reactant's most favourable overall reaction by itself or with the film, whatever its rate, among the calculated solids and this network's gases, by rev-vdW-DF2's free energy at 300 °C.", "Ni(acac)2": {"reaction": "13 NiSi2(s) + Ni(acac)2(g) → 14 NiSi(s) + 2 SiO2(s) + 10 SiC(s) + 7 H2(g)", "electronic energy, and free energy at 200, 300 and 400 °C with each gas at 1 bar, in eV": {"rev-vdW-DF2": [-15.15, -18.74, -19.17, -19.61], "r²SCAN+rVV10": [-15.16, -18.76, -19.19, -19.63], "optB88-vdW": [-16.66, -20.26, -20.69, -21.13], "RPBE": [-10.45, -14.05, -14.48, -14.92]}, "agreement": "The functionals agree on the sign at 300 °C, where they differ by up to 6.21 eV, or 34% of its mean size."}, "Si2H6": {"reaction": "Si2H6(g) → 2 Si(s) + 3 H2(g)", "electronic energy, and free energy at 200, 300 and 400 °C with each gas at 1 bar, in eV": {"rev-vdW-DF2": [-0.58, -1.56, -1.74, -1.92], "r²SCAN+rVV10": [-0.48, -1.46, -1.64, -1.82], "optB88-vdW": [-0.52, -1.49, -1.67, -1.86], "RPBE": [-0.12, -1.1, -1.28, -1.46]}, "agreement": "The functionals agree on the sign at 300 °C, where they differ by up to 0.46 eV, or 29% of its mean size."}}, "decomposition_in_the_gas": {"method": "Single points in Gaussian bases in our DFT code, on PBE0-D3(BJ) structures, for the single steps that a search with the learned potential OrbMol-v2 found likeliest. Saddles have transition-state theory's rates, and bonds that break without one a ceiling, from rejoining at every collision. The rates are for 10 Pa of the vapour in 100 Pa of N2, and are forward ones alone, so less is lost where the products rejoin. Surfaces, chains and routes of several steps aren't counted, and can be far faster. Against 5 measured rates of silanes' and aluminium alkyls' eliminations at high pressure, the rates were off by a mean factor of 18.1 in ωB97M-V, 19.8 in PBE0-D3(BJ) and 86.0 in r²SCAN-D4. As free-energy barriers, in ωB97M-V, 8 differences between them of over 0.2 eV (0.68 on average) were 29% off, and 100% had the right sign. So ωB97M-V missed our pass mark (tenfold, with differences under 50% off and 85% right in sign). No transition metal's rate was checked, nor the slowing at low pressure. These rates aren't in the simulation.", "Ni(acac)2": {"fastest_at_400_°C": "Ni(acac)2 → Ni(acac)(CH3) + CH3C(O)CHCO", "doubts": ["Some of these results are doubtful; see the notes after them."], "log10 of a ceiling on the calculated channels' forward rate per second at 200, 300 and 400 °C": {"ωB97M-V": [-10.2, -6.0, -3.0], "PBE0-D3(BJ)": [-9.4, -5.3, -2.4], "r²SCAN-D4": [-10.0, -4.3, -0.3], "ωB97M(2)": [-12.4, -6.2, -1.9], "CCSD(T)": [-10.5, -4.7, -0.6]}, "notes_on_the_results": {"doubts": ["The fastest channel, Ni(acac)2 → Ni(acac)(CH3) + CH3C(O)CHCO, needs a change of spin, so its real rate may be lower by many powers of ten.", "ωB97M-V's barrier of Ni(acac)2 → Ni(acac)(CH3) + CH3C(O)CHCO is 31 kJ/mol above CCSD(T)'s 192 (both electronic), so the main value is unsure."]}}, "Si2H6": {"fastest_at_400_°C": "Si2H6 → SiH4 + SiH2", "doubts": ["Some of these results are doubtful; see the notes after them."], "log10 of the calculated channels' forward rate per second at 200, 300 and 400 °C": {"ωB97M-V": [-7.6, -3.8, -1.2], "PBE0-D3(BJ)": [-9.8, -5.4, -2.5], "r²SCAN-D4": [-9.9, -5.5, -2.6], "ωB97M(2)": [-8.0, -4.1, -1.5], "CCSD(T)": [-8.0, -4.1, -1.5]}, "notes_on_the_results": {"doubts": ["This molecule is one of the check's. At 327 °C and high pressure, ωB97M-V's rate for single molecules is 25 times too fast."]}}}}, "simulated_growth": {"about": "Simulated every 25 °C. Growth is the metal's atoms a nm² in the last cycle, and counts from 0.15. It's unlimited, as in chemical vapour deposition, if it's over 30 or if a dose of the precursor by itself still deposits over a quarter as much after 200 to 1,900 s of it, on the shared steps, which lack any traps or routes that this cycle's add. That deposit may then still be changing, by tenfold or more. What one reactant deposits otherwise is named at about that share, and etching is a net loss of the metal. Such rates assume an endless supply of gas. Self-limited growth needn't be saturated, since the cycle may clear the residues that stop a reactant by itself. A window is where growth is self-limited, the metal's share of the deposit is within 9 at.% of the film's, the precursor doesn't go on depositing with its residues, and no foreign solid is named. One is named only if it's favoured at the end of every dose (in unlimited growth, of the precursor's), among the elements and the incomplete set of compounds, nearly all binary, that were calculated. The face also has to hold over one atom a nm² of each of its foreign elements, even if only in whole ligands, so a solid may be favoured within a window too. Of several, the one that gains most for each of its atoms is named, though another may be more stable. All four functionals put every checked deposition from a halide, a carbonyl or RuO4 too far uphill, by about half of its enthalpy's mean size, so a lack of growth, or etching, may be false even where they agree.", "doubt": "The precursor's carbon has no sink in the model's main runs, so any that stays shuts the face, and limits the growth by assumption. A lack of deposition by the precursor alone, or a window's upper end, is therefore no sign that it's stable. In the other limit, if its carbon can also become graphite with no barrier, which may be too easy, the precursor alone still stops up to 650 °C in rev-vdW-DF2. Other residues, or fragments that don't reach bare C, can still shut the face, so that is no sign of stability either. Near or below the simulated amounts of O*, DFT's layers rebuild the face or react, so their saturation is unsure, and a real face may go on reacting.", "rev-vdW-DF2": {"outcomes": {"50 to 650 °C": "no growth of NiSi2, with solid SiO2 favoured"}, "°C": [100, 150, 200, 250, 300, 350, 400], "Ni in a cycle": [0.0055, 0.022, 0, 0, 0, 0, 0], "Si in a cycle": [0, 0.045, 0, 0, 0, 0, 0], "Ni from the precursor alone, with no sink for its carbon": [0, 0.022, 0, 0, 0, 0, 0], "Ni from the precursor alone, if its residues can form solids, and its carbon graphite, with no barrier": [0, 0.022, 0, 0, 0, 0, 0], "still_changing_in_the_last_cycle": "150 °C", "C left in broken ligands by its first dose": [20, 21, 19, 5.0, 0.69, 0.46, 0.047], "at_400_°C_where_the_cycles_give_no_growth": {"left_on_each_nm2": {"Si*": 16, "O*": 11}, "most_limiting_step": "The face is still slowly filling with O, of which the doses remove less than they bring."}}, "r²SCAN+rVV10": {"outcomes": {"50 to 650 °C": "no growth of NiSi2, with solid SiO2 favoured"}, "°C": [100, 150, 200, 250, 300, 350, 400], "Ni in a cycle": [0, 0.012, 0, 0, 0, 0, 0], "Si in a cycle": [0, 0, 0, 0, 0, 0, 0], "Ni from the precursor alone, with no sink for its carbon": [0, 0.011, 0, 0, 0, 0, 0], "Ni from the precursor alone, if its residues can form solids, and its carbon graphite, with no barrier": [0, 0.011, 0, 0, 0, 0, 0], "still_changing_in_the_last_cycle": "275 °C", "C left in broken ligands by its first dose": [20, 18, 17, 17, 8.4, 0.58, 0.55], "at_400_°C_where_the_cycles_give_no_growth": {"left_on_each_nm2": {"Si*": 16, "O*": 11}, "most_limiting_step": "The face is still slowly filling with O, of which the doses remove less than they bring."}}, "optB88-vdW": {"outcomes": {"50 to 650 °C": "no growth of NiSi2, with solid SiO2 favoured"}, "°C": [100, 150, 200, 250, 300, 350, 400], "Ni in a cycle": [0.015, 0, 0, 0, 0, 0, 0], "Si in a cycle": [0, 0.0064, 0, 0, 0, 0, 0], "Ni from the precursor alone, with no sink for its carbon": [0.014, 0, 0, 0, 0, 0, 0], "Ni from the precursor alone, if its residues can form solids, and its carbon graphite, with no barrier": [0.014, 0, 0, 0, 0, 0, 0], "still_changing_in_the_last_cycle": "125 to 150 °C", "earlier_cycles_that_did_grow_where_the_last_doesn't,_if_ten_or_more": {"175 °C": 10}, "C left in broken ligands by its first dose": [20, 23, 17, 4.5, 0.56, 0.12, 0.0056], "at_400_°C_where_the_cycles_give_no_growth": {"left_on_each_nm2": {"Si*": 16, "O*": 11}, "most_limiting_step": "The face is still slowly filling with O, of which the doses remove less than they bring."}}, "RPBE": {"outcomes": {"50 to 650 °C": "no growth of NiSi2"}, "°C": [100, 150, 200, 250, 300, 350, 400], "Ni in a cycle": [0, 0, 0, 0, 0, 0, 0], "Si in a cycle": [0, 0, 0, 0, 0, 0, 0], "Ni from the precursor alone, with no sink for its carbon": [0, 0, 0, 0, 0, 0, 0], "Ni from the precursor alone, if its residues can form solids, and its carbon graphite, with no barrier": [0, 0, 0, 0, 0, 0, 0], "still_changing_in_the_last_cycle": "500 °C", "C left in broken ligands by its first dose": [0, 0, 0, 0, 0, 0, 0], "at_400_°C_where_the_cycles_give_no_growth": {"left_on_each_nm2": {"Si*": 1.5}, "most_limiting_step": "None was confirmed. Making Si2H6* → SiH3SiH2* + H* ten times faster both ways raises the growth a few cycles later from 1.7e-06 to 2.3e-05, the most of 6 tried that pile up no residue, but that gain fades. Over the last 20 of 200 more cycles the mean growth is 3.7e-07 with that haste, and 3.3e-06 without. No other step was followed so long."}}, "rev-vdW-DF2, if every adsorbate crowds every other": {"50 to 650 °C": "no growth of NiSi2, with solid SiO2 favoured"}}, "one_simulated_cycle": {"about": "Cycle 100 of rev-vdW-DF2's simulation at 400 °C, on each nm². Only the largest amounts are given.", "doses": [{"dose": "Ni(acac)2", "gases_given_off_less_taken_up": {}, "left_after_its_purge": {"Si*": 16, "O*": 11}, "change_in_solids": {}}, {"dose": "Si2H6", "gases_given_off_less_taken_up": {}, "left_after_its_purge": {"Si*": 16, "O*": 11}, "change_in_solids": {}}]}, "simulated_window_up_to_400_°C": {"rev-vdW-DF2": "none", "r²SCAN+rVV10": "none", "optB88-vdW": "none", "RPBE": "none", "agreement": "No functional has one.", "rev-vdW-DF2, if every adsorbate crowds every other": "none"}}